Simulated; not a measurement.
{"formula": "Ca5LaMg6", "space_group": "Immm", "property": "orbital make-up of the electronic states", "method": {"name": "r²SCAN, with Löwdin's projections of the states", "program": "our DFT code", "known_error": "In our tests on 61 crystals, our DFT code and VASP agreed within 0.05 eV on a centre and 1 point on a share nine times in ten, but another choice of orbitals often changes a share by 10 to 60% of itself, and typically moves a centre by 0.1 eV, or by 0.3 for an early metal's d and 0.7 for a metal's p."}, "notes": ["Our DFT code projects the states on free atoms' orbitals, made orthogonal by Löwdin's method, and our own script averages over energy, so counts and shares are approximate.", "A shell's centre is the mean energy of the middle 80% of its filled states, over all its element's atoms, and its marks are the means around their 10% and 90% points. Its count includes its share of the bonds, so a formally empty shell has one too.", "Energies are from the Fermi level, and states are counted down to −12 eV, or −17 for La 5d. A shell may have gaps between its marks, so its centre is a mean and needn't be a level. Weight in a distant band can pull a mark far out, and the centre too.", "Densities of states are of both spins, and are converged to about 5%, except beside narrow peaks and in dips. Those at the Fermi level are averaged over about 0.1 eV, so beside a steep edge they take in its tail.", "The empty d shell of Ca is projected on for the shares, and not for the counts.", "The d shells of Ca and La are wide enough to take in part of the neighbours' states, so their weight in the filled states and at the Fermi level can be too high.", "The f shell of La is empty in the free atom, so its count is mixed in from other states, and its weight in the filled states and at the Fermi level depends much on the projection."], "caution": "Some of these results are doubtful; see the notes after them.", "structure": {"cell": {"a": 5.633, "b": 7.909, "c": 16.946}, "sites": [["Ca", "2a", 0, 0, 0], ["Ca", "4i", 0, 0, 0.3345], ["Ca", "4j", 0.5, 0, 0.1657], ["La", "2d", 0.5, 0, 0.5], ["Mg", "4h", 0, 0.2491, 0.5], ["Mg", "8l", 0, 0.2521, 0.1674]], "relaxed_in": "r²SCAN", "starting_structure": "a calculated one from the Alexandria database"}, "values": {"filled_shells": {"La 5d": {"electrons_per_atom": 3.3, "centre_eV": -1.0, "lower_mark_eV": -2.5, "upper_mark_eV": -0.2}, "La 4f": {"electrons_per_atom": 0.1, "centre_eV": -0.5, "lower_mark_eV": -1.5, "upper_mark_eV": -0.1}}, "states_at_the_fermi_level_per_eV_per_atom": 0.84, "mean_states_per_eV_per_atom_in_ranges_from_the_fermi_level": {"−1.5 to 0 eV": 0.66, "−0.3 to 0 eV": 0.87, "0 to 0.3 eV": 0.73, "0 to 1.5 eV": 0.68}, "shares_at_the_fermi_level_percent": {"Ca 3d": 37, "La 5d": 19, "La 4f": 1, "the rest": 43}, "states_at_the_fermi_level_per_eV_per_atom_of_its_element": {"Ca 3d": 0.74, "La 5d": 1.96, "La 4f": 0.12}}, "ground_state": {"method": "r²SCAN", "program": "our DFT code", "energy_above_hull_meV_per_atom": 18, "magnetic_order": "none"}, "notes_on_the_results": {"notes": ["Within 1.5 eV of the Fermi level the density of states, per eV and atom and averaged over about 0.1 eV, is highest (0.98) at the upper end of that range. Within 1.5 eV of the Fermi level it is lowest (0.36) at the lower end of that range.", "The rest of the states lies in shells that aren't named, such as most elements' outer s, or in no orbital, as between the atoms. At the Fermi level it is so large that the named shells are a poor description. Most metals' empty p shells aren't projected on, so their neighbours' counts and shares take in part of that weight."]}, "run_times": {"this_property": ["Our DFT code, r²SCAN single point with density of states, 2 runs (12 atoms, 7×7×7 k-mesh, 12×12×12 k-mesh for the density of states): 49 to 54 s each on 16 vCPUs (AMD EPYC).", "Of these, the runs added for the analysis of the shells (methods run: r²SCAN) used 13 vCPU-minutes.", "Of these, the runs added for the analysis of the Fermi level (methods run: r²SCAN) used 14 vCPU-minutes.", "A calculation may also rest on runs that weren't added for it."]}}